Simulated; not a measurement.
{"formula": "GdHoH2I4", "space_group": "P-6m2", "property": "a calculation that gave no result", "of": {"calculation": "an absorption spectrum", "settings": {"gap": "HSE06", "wavelength": 589, "thickness": 500}}, "method": {"name": "an absorption spectrum, for the crystal as relaxed in r²SCAN+rVV10", "program": "our DFT code"}, "notes": ["The remaining notes are on the crystal's structure and ground state.", "Ho is calculated as trivalent, with its 4f electrons held in the core, so their moment and levels are left out. Its PAW file is pslibrary's, regenerated with an added f projector that was set by agreement with VASP.", "The ground state leaves out spin–orbit coupling, which may narrow its gap.", "The gap in r²SCAN+rVV10 is usually too narrow, but the 4f levels that are left out, above all Pr's and Tb's, can really lie inside a wide gap, and make the real one narrower still.", "r²SCAN+rVV10 can choose the wrong magnetic order, or give one to a crystal that really has none."], "structure": {"cell": {"a": 3.986, "c": 15.428}, "sites": [["Gd", "1a", 0, 0, 0], ["Ho", "1b", 0, 0, 0.5], ["H", "1c", "1/3", "2/3", 0], ["H", "1f", "2/3", "1/3", 0.5], ["I", "2h", "1/3", "2/3", 0.3648], ["I", "2i", "2/3", "1/3", 0.1383]], "relaxed_in": "r²SCAN+rVV10", "starting_structure": "a calculated one from the Open Quantum Materials Database"}, "ground_state": {"method": "r²SCAN+rVV10", "program": "our DFT code", "energy_above_hull_meV_per_atom": 1, "magnetic_order_without_the_4f_moments_of_Ho": "antiferromagnetic"}, "notes_on_the_results": {"notes": ["It was stopped before it finished."]}, "run_times": {"this_calculation": ["Our DFT code, r²SCAN+rVV10 single point with independent-particle optics, unfinished (32 atoms, 144 k-points, 220 empty bands, spin-polarised): 5.0 h on 16 vCPUs (Intel Xeon)."]}}